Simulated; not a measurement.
{"formula": "MnPtSn", "space_group": "F-43m", "property": "Bader charges", "method": {"name": "r²SCAN, with Bader's analysis of the density", "program": "our DFT code", "known_error": "In our tests on over 100 crystals, our DFT code's and VASP's mean charges of an element differed by 0.01 e in the median, and by about 0.3 e at most, in perchlorates, where our DFT code's match a calculation with all the electrons."}, "notes": ["A Bader charge is not an oxidation state: in a salt it's usually smaller, and in an alloy it also counts how the atoms share the space.", "Our own script averages the atoms' charges, and gives any maximum of the density on a bond between two like atoms of a non-metal or metalloid to those atoms.", "Electrons between the atoms, as in an electride, count as an atom's unless the density has a maximum there.", "The values leave out spin–orbit coupling.", "The remaining notes are on the crystal's structure and ground state.", "r²SCAN can give a metal moments that are too large, or that the real one lacks, and can choose the wrong order.", "r²SCAN's large moments on Mn made several metals' volumes over 5% too large in our tests."], "caution": "The crystal's structure or ground state is in some doubt; see the notes after the results.", "values": {"mean_charges_e": {"Mn": 0.92, "Pt": -1.53, "Sn": 0.6}, "mean_basin_volumes_Å3": {"Mn": 13.3, "Pt": 25.5, "Sn": 21.0}}, "structure": {"cell": {"a": 6.206}, "sites": [["Mn", "4a", 0, 0, 0], ["Pt", "4c", 0.25, 0.25, 0.25], ["Sn", "4b", 0.5, 0.5, 0.5]], "relaxed_in": "r²SCAN", "starting_structure": "a measured one from the Crystallography Open Database"}, "ground_state": {"method": "r²SCAN", "program": "our DFT code", "energy_above_hull_meV_per_atom": 0, "magnetic_order": "ferromagnetic"}, "notes_on_the_results": {"notes": ["The remaining notes are on the crystal's structure and ground state.", "Learned potentials relaxed some other structures of this formula and put them higher, and DFT didn't calculate them, so one may still be lower."]}, "run_times": {"this_property": ["Our DFT code, r²SCAN single point with Bader charges (3 atoms, 16×16×16 k-mesh, spin-polarised): 22 s on 4 vCPUs (AMD EPYC)."]}}